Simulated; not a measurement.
{"formula": "LaFeC", "space_group": "Fmmm", "property": "relaxed structure and formation energy", "method": {"name": "r²SCAN+rVV10", "program": "dft", "known_error": "On layered crystals in our tests, it missed measured formation enthalpies by 0.08 eV per atom and volumes by 1.9% on average. Its competing phases and elements may have used one too. Put on one zero, their energies agreed within 0.13 meV per atom in nine of ten, but about one magnetic run in fifty ended in another state."}, "notes": ["A learned potential took the relaxation's first steps, and DFT finished it. No distortion of lower symmetry was looked for, except any that an order of spins or orbitals brings, so the crystal may be unstable against one.", "The hull is built from a list of measured and predicted phases of these elements, in the same method. Most of those were relaxed by a learned potential and then loosely by DFT, which in a few left the potential's cell as it was.", "In our tests the cohesive energies of 22 transition metals missed by 0.4 eV per atom on average, and a compound carries its elements' errors in proportion.", "The states at the Fermi level are averaged over about 0.1 eV.", "The formation energy is relative to double hcp La, ferromagnetic bcc Fe and graphite.", "r²SCAN puts the magnetic metals Cr, Fe and Co too low in energy beside many of their compounds, so one that has been made can seem unstable, most of all where that element is among its competing phases. In our tests, the formation energies of CoSb, Co₂P, Zr₂Co, HfCo₂, FeGe, FeSi and Cr₃Si lay about 0.1 to 0.2 eV per atom above measured ones, but those of Pt's alloys with Cr or Fe (CrPt₃, FePt, FePt₃ and Fe₃Pt) lay about as far below.", "r²SCAN+rVV10 can give a metal moments that are too large, or that the real one lacks, and can choose the wrong order."], "caution": "Some of these results are doubtful; see the notes after them.", "structure": {"cell": {"a": 4.74, "b": 4.857, "c": 17.499}, "sites": [["La", "8i", 0, 0, 0.1072], ["Fe", "8f", 0.25, 0.25, 0.25], ["C", "8i", 0, 0, 0.3096]], "relaxed_in": "r²SCAN+rVV10", "before_relaxation": {"source": "a guess, made by putting other elements into another crystal's structure, and relaxing or resizing it with learned potentials", "space_group": "C2/m", "cell": {"a": 4.891, "b": 4.887, "c": 8.771, "beta": 90.64}, "sites": [["La", "4i", 0.2437, 0, 0.7307], ["Fe", "4g", 0, 0.25, 0], ["C", "4i", 0.2522, 0, 0.1096]]}}, "values": {"formation_energy_eV_per_atom": -0.097, "energy_above_hull_meV_per_atom": 104, "cohesive_energy_eV_per_atom": 5.72, "band_gap_eV": 0.0, "states_at_fermi_level_per_eV_per_atom": 0.34, "unenhanced_sommerfeld_coefficient_mJ_per_K2_per_mol_of_atoms": 0.81, "density_g_per_cm3": 6.82, "volume_Å3_per_atom": 16.79, "magnetic_order": "antiferromagnetic", "kind_of_order_is_decided_in_this_method": true, "net_moment_μB_per_formula_unit": 0.0, "dimensions_of_bonding": 3, "is_polar": false, "nearest_neighbours_Å": {"Fe–C": 1.99, "La–C": 2.78}, "neighbours": {"La": "4 C (2 at 2.78 and 2 at 2.83 Å), 4 Fe at 3.02 Å and 5 La (4 at 3.39 and 1 at 3.75 Å) [1 more C at 3.54 Å]", "Fe": "4 C at 1.99 Å, 4 Fe (2 at 2.37 and 2 at 2.43 Å) and 4 La at 3.02 Å [FeC₄ tetrahedron, angles 105 to 117°]", "C": "4 Fe at 1.99 Å and 4 La (2 at 2.78 and 2 at 2.83 Å) [CFe₄La₄ square antiprism]"}, "lowest_mixture_of_other_formulas": [{"formula": "La7Fe4C9", "space_group": "C2/m", "share_of_atoms": 0.606, "formation_energy_eV_per_atom": -0.265, "structure_is_by_analogy": true}, {"formula": "Fe", "share_of_atoms": 0.212}, {"formula": "La2C", "space_group": "R-3m", "share_of_atoms": 0.182, "formation_energy_eV_per_atom": -0.22, "structure_is_by_analogy": true}], "energy_above_that_mixture_meV_per_atom": 104}, "notes_on_the_results": {"notes": ["The crystal's relaxation moved far from the starting structure.", "The crystal's relaxation began in space group C2/m with 6 atoms in the primitive cell, and ended within 0.03 Å of the higher symmetry of space group Fmmm.", "Through its 4 C, La shares edges with 4 La and 4 Fe, and corners with 4 La (La–C–La 117 to 118°) and 8 Fe. Through its 4 C, Fe shares edges with 4 La and 4 Fe, and corners with 8 La and 4 Fe (Fe–C–Fe 117°).", "The crystal's strongest bonds, judged by their lengths, formed layers before its relaxation, and now form a three-dimensional network. A bond that joins them, La–La, has shortened from 4.67 to 3.75 Å.", "Another structure of this formula, one from Alexandria in space group C2/m, lies 15 meV per atom below the crystal. That structure has a formation energy of −0.112 eV per atom and 17.4 Å³ per atom, and is listed with 6 atoms in its primitive cell. On its own mesh of k-points, that structure's gap is zero in r²SCAN+rVV10."]}, "run_times": {"relaxation_and_ground_state": ["The learned potential PET-OMat, first guess at the structure, which DFT may not use (6 atoms): 11 s on 4 vCPUs (Intel Xeon).", "r²SCAN+rVV10 single point, 3 runs: from 12 s (6 atoms, 432 k-points, light settings) to 17 s (12 atoms, 48 k-points, spin-polarised) on 4 vCPUs (AMD EPYC), summing to 44 s.", "r²SCAN+rVV10 single point, 36 runs (spin-polarised): from 6 s (6 atoms, 486 k-points, light settings) to 30 s (24 atoms, 108 k-points, light settings) on 16 vCPUs (AMD EPYC), summing to 8.6 min.", "r²SCAN+rVV10 relaxation, 19 runs (spin-polarised): from 27 s (12 atoms, 450 k-points, 2 steps) to 1.9 min (12 atoms, 192 k-points, 16 steps) on 16 vCPUs (AMD EPYC), summing to 16 min.", "r²SCAN+rVV10 single point, 3 runs (6 atoms, spin-polarised, light settings): from 35 s (432 k-points) to 82 s (576 k-points) on 16 vCPUs (AMD EPYC), summing to 2.5 min.", "r²SCAN+rVV10 single point with band energies (12 atoms, 450 k-points, bands at 316 k-points, spin-polarised): 41 s on 16 vCPUs (AMD EPYC).", "Together these used 7.4 vCPU-hours."]}}